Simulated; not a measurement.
{"formula": "Rb3AsO3", "space_group": "P2_13", "property": "refractive index and optical absorption", "method": {"name": "r²SCAN by independent particles, moved to HSE06's gap, without excitons, local fields, phonons or spin–orbit coupling", "program": "dft", "known_error": "In our tests on 54 crystals with direct gaps over 1.2 eV, it missed the refractive index measured below the gap by 3% on average, while Abbe numbers were about a quarter too high, and absorption near the edge was often only half the measured."}, "notes": ["Coordinates of k are in the reciprocal axes of the conventional cell.", "The remaining notes are on the crystal's structure and ground state.", "The gap in r²SCAN is typically 20 to 30% too narrow, by our tests."], "structure": {"cell": {"a": 8.549}, "sites": [["Rb", "4a", 0.0231, 0.0231, 0.0231], ["Rb", "4a", 0.2759, 0.2759, 0.2759], ["Rb", "4a", 0.7811, 0.7811, 0.7811], ["As", "4a", 0.5022, 0.5022, 0.5022], ["O", "12b", 0.0053, 0.2, 0.4561]], "relaxed_in": "r²SCAN", "starting_structure": "a guess, made by putting other elements into another crystal's structure, and relaxing or resizing it with learned potentials"}, "values": {"refractive_index_at_long_wavelengths": 1.71, "electronic_permittivity": 2.94, "refractive_index_at_589_nm": 1.75, "abbe_number": 26, "onset_of_direct_absorption_at_1_per_μm_eV": 4.53, "onset_above_band_gap_eV": 0.0, "onset_of_direct_absorption_at_10_per_μm_eV": 4.57, "direct_absorption_at_589_nm_per_μm": 0, "efficiency_of_an_ideal_solar_cell_0.5_μm_thick_by_direct_absorption_percent": 0.0}, "ground_state": {"method": "r²SCAN", "program": "dft", "energy_above_hull_meV_per_atom": 0, "magnetic_order": "none"}, "notes_on_the_results": {"notes": ["Every transition is moved up by 0.68 eV, which makes the least direct gap 4.53 eV, as in HSE06. That is also its band gap, to within 0.02 eV.", "The transition across r²SCAN's least direct gap, at a point near k = (0.5, 0.5, 0.43), is allowed: its Kane energy 2|p|²/m is 1.01 eV, as a mean over polarisations. Several states lie at each end, and the Kane energy is summed over those at one end. Another strong transition lies only 0.05 eV higher, and isn't counted.", "Up to 12 eV, the mean ε₂, smoothed by 0.1 eV, has 5 peaks, of which the lowest in energy and the most prominent are 2.5 at 4.9 eV, 3.4 at 5.9 eV, 1.7 at 6.7 eV and 3.4 at 9.5 eV.", "The onsets share the error of HSE06's gap. In our tests on crystals other than halides to which it gave 4 to 6 eV, HSE06 missed 14 measured band gaps by 0.4 eV on average, nearly always too narrow, and 28 edges of absorption by as much, either way."]}, "run_times": {"this_property": ["HSE06 single point with band energies (28 atoms, 3×3×3 k-mesh, bands at 5 k-points): 58 s on 16 vCPUs (Intel Xeon).", "r²SCAN single point with independent-particle optics (28 atoms, 32 k-points, 237 bands, k·p interpolation between the k-points): 70 s on 4 vCPUs (Intel Xeon).", "r²SCAN single point with independent-particle optics (28 atoms, 32 k-points, 1 k-point for the optics, 60 empty bands): 39 s on 4 vCPUs (Intel Xeon).", "Together these used 23 vCPU-minutes."]}}